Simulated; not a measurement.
{"formula": "FeIr4", "space_group": "I4/m", "property": "relaxed structure and formation energy", "method": {"name": "r²SCAN", "program": "dft", "known_error": "On magnetic metals in our tests, it missed measured formation enthalpies by 0.08 eV per atom and volumes by 2% on average. Its competing phases and elements may have used one too. Put on one zero, their energies agreed within 0.13 meV per atom in nine of ten, but about one magnetic run in fifty ended in another state."}, "notes": ["A learned potential took the relaxation's first steps, and DFT finished it. No distortion of lower symmetry was looked for, except any that an order of spins or orbitals brings, so the crystal may be unstable against one.", "The values with spin–orbit coupling rest on a further run, with no atom moved and the spins started along c. All the others leave it out.", "The hull is built from a list of measured and predicted phases of these elements, in the same method. Most of those were relaxed by a learned potential and then loosely by DFT, which in a few left the potential's cell as it was.", "In our tests the cohesive energies of 22 transition metals missed by 0.4 eV per atom on average, and a compound carries its elements' errors in proportion.", "The states at the Fermi level are averaged over about 0.1 eV.", "The formation energy is relative to ferromagnetic bcc Fe and fcc Ir.", "Our list of phases has no other structure of this formula, so none was compared.", "r²SCAN puts the magnetic metals Cr, Fe and Co too low in energy beside many of their compounds, so one that has been made can seem unstable, most of all where that element is among its competing phases. In our tests, the formation energies of CoSb, Co₂P, Zr₂Co, HfCo₂, FeGe, FeSi and Cr₃Si lay about 0.1 to 0.2 eV per atom above measured ones, but those of Pt's alloys with Cr or Fe (CrPt₃, FePt, FePt₃ and Fe₃Pt) lay about as far below.", "r²SCAN can give a metal moments that are too large, or that the real one lacks, and can choose the wrong order."], "structure": {"cell": {"a": 6.015, "c": 3.831}, "sites": [["Fe", "2a", 0, 0, 0], ["Ir", "8h", 0.1999, 0.3973, 0]], "relaxed_in": "r²SCAN", "before_relaxation": {"source": "a calculated one from the Alexandria database", "space_group": "I4/m", "cell": {"a": 6.05, "c": 3.85}, "sites": [["Fe", "2a", 0, 0, 0], ["Ir", "8h", 0.201, 0.3967, 0]]}}, "values": {"formation_energy_eV_per_atom": -0.078, "energy_above_hull_meV_per_atom": 19, "cohesive_energy_eV_per_atom": 6.71, "band_gap_eV": 0.0, "states_at_fermi_level_per_eV_per_atom": 0.74, "unenhanced_sommerfeld_coefficient_mJ_per_K2_per_mol_of_atoms": 1.74, "density_g_per_cm3": 19.76, "volume_Å3_per_atom": 13.86, "magnetic_order": "antiferromagnetic", "kind_of_order_is_decided_in_this_method": true, "net_moment_μB_per_formula_unit": 0.0, "formation_energy_with_spin_orbit_eV_per_atom": -0.081, "band_gap_with_spin_orbit_eV": 0.0, "states_at_fermi_level_with_spin_orbit_per_eV_per_atom": 0.75, "dimensions_of_bonding": 3, "is_polar": false, "nearest_neighbours_Å": {"Fe–Ir": 2.68}, "neighbours": {"Fe": "12 Ir (4 at 2.68 and 8 at 2.70 Å) [cuboctahedron]", "Ir": "3 Fe (1 at 2.68 and 2 at 2.70 Å) and 9 Ir (2 at 2.68, 3 at 2.70 and 4 at 2.71 Å) [cuboctahedron]"}, "shortest_distances_of_other_pairs_Å": {"Fe–Fe": 3.83}, "lowest_mixture_of_other_formulas": [{"formula": "FeIr7", "space_group": "Fm-3m", "share_of_atoms": 0.8, "formation_energy_eV_per_atom": -0.071, "structure_is_from": "Alexandria"}, {"formula": "FeIr", "space_group": "Pm-3m", "share_of_atoms": 0.2, "formation_energy_eV_per_atom": -0.2, "structure_is_by_analogy": true}], "energy_above_that_mixture_meV_per_atom": 19}, "notes_on_the_results": {"notes": ["The relaxed crystal is itself among the listed phases, one from Alexandria."]}, "run_times": {"relaxation_and_ground_state": ["The learned potential PET-OMat, first guess at the structure, which DFT may not use (5 atoms): 11 s on 4 vCPUs (Intel Xeon).", "r²SCAN single point, 7 runs: from 4 s (5 atoms, 500 k-points, light settings) to 17 s (5 atoms, 1,296 k-points, spin-polarised) on 4 vCPUs, summing to 58 s.", "r²SCAN single point, 6 runs (spin-polarised): from 7 s (20 atoms, 160 k-points, light settings) to 16 s (10 atoms, 648 k-points) on 16 vCPUs (AMD EPYC), summing to 64 s.", "r²SCAN relaxation (5 atoms, 640 k-points, spin-polarised, 6 steps): 15 s on 4 vCPUs (Intel Xeon 6975P-C).", "r²SCAN relaxation (10 atoms, 300 k-points, spin-polarised, 4 steps): 17 s on 16 vCPUs (AMD EPYC).", "r²SCAN single point with band energies (10 atoms, 648 k-points, bands at 414 k-points, spin-polarised): 35 s on 16 vCPUs (AMD EPYC).", "r²SCAN single point with density of states (10 atoms, 144 k-points, 1,152-point k-mesh for the density of states, spin-polarised): 17 s on 16 vCPUs (AMD EPYC).", "r²SCAN+SOC single point with density of states (10 atoms, 144 k-points, 1,152-point k-mesh for the density of states): 3.7 min on 16 vCPUs (AMD EPYC).", "Together these used 1.7 vCPU-hours."]}}